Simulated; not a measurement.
{"formula": "CsSrMnBr5", "space_group": "C2/c", "property": "magnetocrystalline anisotropy and orbital moments", "method": {"name": "r²SCAN with spin–orbit coupling, in the projected form, by second variation", "program": "dft", "known_error": "On insulators with first-row d³ or high-spin d⁵ ions in our tests, it missed the measured anisotropy by up to 0.35 meV per magnetic atom. On eight of those in the DFT code, second variation missed by up to 0.13 meV, which was half of that crystal's measured value, and gave the wrong sign for one with a tiny anisotropy. r²SCAN has no unique form for spins that can tilt. On 60 random magnets with small cells, in the DFT code but with older PAW data and coarser k-meshes, the spin–orbit part in its multicollinear form, which we trust less, differed from the projected form's by a median of 21%, and had the other sign for 6. In the projected form, second variation came within 10% of self-consistent runs for 56 of the 58 of those that had both."}, "notes": ["These values belong to the calculated collinear order, which may well not be the real one, and another order would have others.", "The anisotropy is for 0 K, and includes the dipolar energy. We haven't tested the orbital moments against measurements.", "An element's sites are numbered as they come in the structure.", "The remaining notes are on the crystal's structure and ground state.", "In our tests on five chlorides and bromides, the gap in r²SCAN with a U was up to 1.5 eV too narrow.", "r²SCAN+U+rVV10 can choose the wrong magnetic order, or give one to a crystal that really has none."], "caution": "Some of these results are doubtful; see the notes after them.", "values": {"anisotropy_constant_MJ_per_m3": 0.028, "anisotropy_energy_meV_per_magnetic_atom": 0.055, "easy_axis": "[1 0 0.22]", "hard_axis": "[0.18 0 1]", "direction_is_clear_of_the_known_error": false, "spin_magnetisation_T": 0.19, "orbital_moments_μB": {"spins along [1 0 0.22]": {"Mn": 0.014}, "spins along b": {"Mn": 0.013}}}, "structure": {"cell": {"a": 9.701, "b": 13.291, "c": 10.471, "beta": 112.64}, "sites": [["Cs", "4e", 0, 0.3547, 0.25], ["Sr", "4a", 0, 0, 0], ["Mn", "4e", 0, 0.6856, 0.25], ["Br", "4e", 0, 0.0948, 0.25], ["Br", "8f", 0.1171, 0.2098, 0.6187], ["Br", "8f", 0.179, 0.4226, 0.9426]], "relaxed_in": "r²SCAN+U+rVV10 (U = 1.7 eV on Mn)", "starting_structure": "a calculated one from the Alexandria database"}, "ground_state": {"method": "r²SCAN+U+rVV10", "program": "dft", "energy_above_hull_meV_per_atom": 91, "magnetic_order": "ferromagnetic", "kind_of_order_is_decided_in_this_method": false}, "notes_on_the_results": {"notes": ["Spin–orbit coupling is added to the collinear state by second variation. In r²SCAN the spin moments within atomic spheres are Mn 4.39, Br2 0.03, Br3 0.03 μB. This calculation leaves out the U, so its moments and gap differ from the ground state's. Without spin–orbit coupling, and on a rough k-mesh, the gap is about 3.8 eV.", "The easiest direction comes out as [1 0 0.22]. Spins along b cost 0.055 meV per magnetic atom more, and along [0.18 0 1], the hardest, 0.120. The barrier between the first two is K = 0.0284 MJ/m³. In our tests on insulators semilocal functionals have missed by as much as this K, so which direction is easiest is in some doubt.", "In meV per magnetic atom, the energy along b less that along [1 0 0.22] is made of +0.054 from spin–orbit coupling in second variation and +0.002 from the dipolar fields between the atoms (without a sample's shape). Half the change in each element's spin–orbit energy is Cs +0.002, Sr +0.000, Mn +0.028, Br +0.024. That splits what two elements cause together equally between them, and would add up to the first part if second order were exact.", "Orbital moments are means over a site's atoms, projected on orthogonalised (Löwdin) atomic orbitals, in second variation, and positive where parallel to the atom's spin.", "The anisotropy field 2|K|/M would be 0.381 T and the hardness 1.01, but no field, magnetic hardness or energy product is given as a value where μ₀M is under 0.2 T.", "The dipolar part is summed over the spin density of the run without spin–orbit coupling. It leaves out each atom's field on itself, taking an atom to be all the points that lie nearest to it.", "In its projected form, r²SCAN sees the spin density only along the direction that is being tested, so a tilt of the spins away from that direction has no exchange field.", "The finest k-mesh has 144 points, with a smearing of 0.05 eV. The directions are compared by their free energies at that smearing. The PAW data and the cutoff, of 528 eV, are the defaults of the DFT code.", "The remaining notes are on the crystal's structure and ground state.", "The magnetic order is undecided, since the lowest states are too close to rank with confidence.", "The gap depends on the order: in r²SCAN+U+rVV10 and on the same k-points, another state, with opposed spins and no net moment, has a gap that is 0.30 eV wider."]}, "run_times": {"this_property": ["r²SCAN single point (16 atoms, 18 k-points, spin-polarised): 46 s on 4 vCPUs (Intel Xeon).", "NumPy and SciPy, dipolar sum over the spin density: 44 s on 4 vCPUs (Intel Xeon).", "r²SCAN single point with force-theorem magnetic anisotropy, continued from the converged state, 2 runs (16 atoms, 18 k-points, spin-polarised): 2.4 min and 7.0 min (144-point k-mesh for the non-self-consistent bands) on 4 vCPUs (Intel Xeon).", "Together these used 44 vCPU-minutes."]}}